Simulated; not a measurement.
{"formula": "MgAu6Sb", "space_group": "P4/mmm", "property": "electric field gradients and quadrupole couplings", "method": {"name": "r²SCAN", "program": "dft", "known_error": "In our tests on 74 crystals, 83 quadrupole couplings of various elements lay typically 10% from the measured ones, and within 25% four times in five, though small ones can be far off."}, "notes": ["Spin–orbit coupling is left out, which can move the gradients at and beside Au and Sb. In our tests it moved some heavy elements' by next to nothing, and Bi's in Bi₂Se₃ by over half."], "caution": "Some of these results are doubtful; see the notes after them.", "structure": {"cell": {"a": 4.096, "c": 8.808}, "sites": [["Mg", "1a", 0, 0, 0], ["Au", "1c", 0.5, 0.5, 0], ["Au", "1d", 0.5, 0.5, 0.5], ["Au", "4i", 0, 0.5, 0.2313], ["Sb", "1b", 0, 0, 0.5]], "relaxed_in": "r²SCAN", "starting_structure": "a calculated one from the Alexandria database"}, "values": {"sites": null}, "ground_state": {"method": "r²SCAN", "program": "dft", "energy_above_hull_meV_per_atom": 82, "magnetic_order": "none"}, "notes_on_the_results": {"notes": ["The gradients are for atoms at rest. Vzz is the tensor's principal value of largest size, in 10²¹ V/m², and η its asymmetry. C_Q is the size of eQVzz/h, for ¹⁹⁷Au, which has spin 3/2 and Q = +547 mb (Stone, IAEA, INDC(NDS)-0833, 2021). A site's number counts its element's sites in the structure's order. None is given as a value, since a gradient at Au didn't settle.", "At Au1, Vzz = −15.3 along c and η = 0, so ¹⁹⁷Au has C_Q = 203 MHz and its NQR line at 101 MHz.", "The gradient at Au2 didn't settle, since its Vzz of about +0.18 changes by 0.14 on a coarser mesh of k-points.", "At Au3, Vzz = −10.0 at right angles to c and η = 0.25, so ¹⁹⁷Au has C_Q = 133 MHz and its NQR line at 67.0 MHz.", "By Löwdin's projections, Au1's d orbitals hold 9.79 electrons, and dxy + dx²−y² − (dxz + dyz)/2 − dz² is +0.02, with z along the axis of Vzz; Au3's d orbitals hold 9.78 electrons, and dxy + dx²−y² − (dxz + dyz)/2 − dz² is 0.00, with z along the axis of Vzz. These counts move charge from anions to cations, so they compare only between sites with like neighbours, and to about 0.03 electron. A positive imbalance makes Vzz more positive, but uneven p orbitals, which aren't counted, often outweigh it.", "Vzz at other sites: Mg −0.17, Sb +8.96.", "At another element's site that isn't called unsure, a coarser mesh of k-points may change the gradient by up to a quarter, or by 0.04 × 10²¹ V/m² where it is small."]}, "run_times": {"this_property": ["r²SCAN single point with electric field gradients (8 atoms, 2,700 k-points, 800 eV cutoff): 37 s on 16 vCPUs (AMD EPYC).", "r²SCAN single point with electric field gradients (8 atoms, 1,210 k-points, 800 eV cutoff): 61 s on 4 vCPUs (AMD EPYC).", "r²SCAN single point (8 atoms, 576 k-points): 24 s on 4 vCPUs (AMD EPYC).", "Together these used 16 vCPU-minutes."]}}